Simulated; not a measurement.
{"series": "Ions by the loss of H from ZrH2X, in the gas", "what_changes": "the ligand X", "about": "These values are gathered from the members' own records, and the series may have further members that aren't given here. A pair of members is compared in the methods that have both. The methods disagree on it if two put it in opposite orders, each by more than any stated margin, and it's otherwise too close to tell if one is within that margin. Signs are counted likewise. A percentage is null where the mean size is within the margin. Agreement between methods doesn't show that they're right.", "quantities": [{"quantity": "the threshold at 0 K of dissociative attachment, with the electron on what is lost, in eV", "methods_and_checks": ["A threshold is the least energy that an electron has to bring for the parts at rest, with no barrier or resonance calculated, and a negative one means that the step gives out energy. Single points in PySCF, in a triple-zeta basis with diffuse functions (quadruple zeta for CCSD(T)), on ωB97X-D3(BJ) structures, with a shared spin–orbit shift and, unless the value is vertical, zero-point energy. A member may never have been made. Each ion has the lowest form that any start reached. Other isomers weren't searched for, and may lie lower. Thresholds of attachment aren't checked against measurements."], "members": [{"member": "e⁻ + ZrCpH2 → ZrCpH + H⁻ (X = Cp)", "ωB97M-V": 2.27, "PBE0-D3(BJ)": 2.25, "r²SCAN-D4": 2.19, "B2GP-PLYP-D3(BJ)": 2.39, "CCSD(T)": 2.26}, {"member": "e⁻ + ZrH3 → ZrH2 + H⁻ (X = H)", "ωB97M-V": 2.36, "PBE0-D3(BJ)": 2.36, "r²SCAN-D4": 2.29, "B2GP-PLYP-D3(BJ)": 2.54, "CCSD(T)": 2.43}, {"member": "e⁻ + ZrH2F → ZrHF + H⁻ (X = F)", "ωB97M-V": 2.42, "PBE0-D3(BJ)": 2.43, "r²SCAN-D4": 2.37, "B2GP-PLYP-D3(BJ)": 2.61, "CCSD(T)": 2.48}, {"member": "e⁻ + ZrH2Cl → ZrHCl + H⁻ (X = Cl)", "note": "ZrH2Cl keeps 1 imaginary mode, of up to 67i cm⁻¹, which pushing the atoms that way didn't remove.", "ωB97M-V": 2.38, "PBE0-D3(BJ)": 2.38, "r²SCAN-D4": 2.32, "B2GP-PLYP-D3(BJ)": 2.56, "CCSD(T)": 2.45}], "agreement": {"margin": 0.05, "all methods": {"on_each_member's_sign": {"agree": 4, "disagree": 0}, "on_each_pair's_order": {"agree": 3, "disagree": 0, "too_close_to_tell": 3}}, "PBE0-D3(BJ) against ωB97M-V": {"on_each_member's_sign": {"agree": 4, "disagree": 0}, "on_each_pair's_order": {"agree": 4, "disagree": 0, "too_close_to_tell": 2}, "mean_difference": -0.0025, "mean_absolute_difference_as_percent_of_the_mean_size": 0.3, "mean_absolute_difference_in_changes_between_members_as_percent_of_their_mean_size": 19.1}, "r²SCAN-D4 against ωB97M-V": {"on_each_member's_sign": {"agree": 4, "disagree": 0}, "on_each_pair's_order": {"agree": 4, "disagree": 0, "too_close_to_tell": 2}, "mean_difference": -0.065, "mean_absolute_difference_as_percent_of_the_mean_size": 2.8, "mean_absolute_difference_in_changes_between_members_as_percent_of_their_mean_size": 21.3}, "B2GP-PLYP-D3(BJ) against ωB97M-V": {"on_each_member's_sign": {"agree": 4, "disagree": 0}, "on_each_pair's_order": {"agree": 4, "disagree": 0, "too_close_to_tell": 2}, "mean_difference": 0.168, "mean_absolute_difference_as_percent_of_the_mean_size": 7.1, "mean_absolute_difference_in_changes_between_members_as_percent_of_their_mean_size": 44.7}, "CCSD(T) against ωB97M-V": {"on_each_member's_sign": {"agree": 4, "disagree": 0}, "on_each_pair's_order": {"agree": 3, "disagree": 0, "too_close_to_tell": 3}, "mean_difference": 0.0475, "mean_absolute_difference_as_percent_of_the_mean_size": 2.2, "mean_absolute_difference_in_changes_between_members_as_percent_of_their_mean_size": 53.2}}}, {"quantity": "the threshold at 0 K of dissociative ionisation, in eV", "methods_and_checks": ["A threshold is the least energy that an electron has to bring for the parts at rest, with no barrier or resonance calculated, and a negative one means that the step gives out energy. Single points in PySCF, in a triple-zeta basis with diffuse functions (quadruple zeta for CCSD(T)), on ωB97X-D3(BJ) structures, with a shared spin–orbit shift and, unless the value is vertical, zero-point energy. A member may never have been made. Each ion has the lowest form that any start reached. Other isomers weren't searched for, and may lie lower. The check that follows covers only the members that are marked as within it. On 16 measured thresholds of dissociative ionisation (of halomethanes, three hydrides and three carbonyls), ωB97M-V is off by a mean of 0.25 eV (2.1%), which passes the limit of 3% that was set beforehand, as do its trends."], "members": [{"member": "e⁻ + ZrCpH2 → ZrCpH⁺ + H + 2 e⁻ (X = Cp)", "ωB97M-V": 8.98, "PBE0-D3(BJ)": 8.79, "r²SCAN-D4": 8.88, "B2GP-PLYP-D3(BJ)": 8.89, "CCSD(T)": 9.02}, {"member": "e⁻ + ZrH3 → ZrH2⁺ + H + 2 e⁻ (X = H)", "ωB97M-V": 9.99, "PBE0-D3(BJ)": 9.98, "r²SCAN-D4": 10.12, "B2GP-PLYP-D3(BJ)": 10.01, "CCSD(T)": 10.12}, {"member": "e⁻ + ZrH2F → ZrHF⁺ + H + 2 e⁻ (X = F)", "ωB97M-V": 10.12, "PBE0-D3(BJ)": 10.09, "r²SCAN-D4": 10.18, "B2GP-PLYP-D3(BJ)": 10.14, "CCSD(T)": 10.24}, {"member": "e⁻ + ZrH2Cl → ZrHCl⁺ + H + 2 e⁻ (X = Cl)", "note": "ZrH2Cl keeps 1 imaginary mode, of up to 67i cm⁻¹, which pushing the atoms that way didn't remove.", "ωB97M-V": 10.15, "PBE0-D3(BJ)": 10.05, "r²SCAN-D4": 10.1, "B2GP-PLYP-D3(BJ)": 10.09, "CCSD(T)": 10.19}], "agreement": {"margin": 0.05, "all methods": {"on_each_member's_sign": {"agree": 4, "disagree": 0}, "on_each_pair's_order": {"agree": 4, "disagree": 0, "too_close_to_tell": 2}}, "PBE0-D3(BJ) against ωB97M-V": {"on_each_member's_sign": {"agree": 4, "disagree": 0}, "on_each_pair's_order": {"agree": 5, "disagree": 0, "too_close_to_tell": 1}, "mean_difference": -0.0825, "mean_absolute_difference_as_percent_of_the_mean_size": 0.8, "mean_absolute_difference_in_changes_between_members_as_percent_of_their_mean_size": 16.8}, "r²SCAN-D4 against ωB97M-V": {"on_each_member's_sign": {"agree": 4, "disagree": 0}, "on_each_pair's_order": {"agree": 4, "disagree": 0, "too_close_to_tell": 2}, "mean_difference": 0.01, "mean_absolute_difference_as_percent_of_the_mean_size": 0.9, "mean_absolute_difference_in_changes_between_members_as_percent_of_their_mean_size": 22.0}, "B2GP-PLYP-D3(BJ) against ωB97M-V": {"on_each_member's_sign": {"agree": 4, "disagree": 0}, "on_each_pair's_order": {"agree": 5, "disagree": 0, "too_close_to_tell": 1}, "mean_difference": -0.0275, "mean_absolute_difference_as_percent_of_the_mean_size": 0.5, "mean_absolute_difference_in_changes_between_members_as_percent_of_their_mean_size": 11.3}, "CCSD(T) against ωB97M-V": {"on_each_member's_sign": {"agree": 4, "disagree": 0}, "on_each_pair's_order": {"agree": 5, "disagree": 0, "too_close_to_tell": 1}, "mean_difference": 0.0825, "mean_absolute_difference_as_percent_of_the_mean_size": 0.8, "mean_absolute_difference_in_changes_between_members_as_percent_of_their_mean_size": 9.6}}}, {"quantity": "the threshold at 0 K of dissociative attachment, with the electron on what remains, in eV", "methods_and_checks": ["A threshold is the least energy that an electron has to bring for the parts at rest, with no barrier or resonance calculated, and a negative one means that the step gives out energy. Single points in PySCF, in a triple-zeta basis with diffuse functions (quadruple zeta for CCSD(T)), on ωB97X-D3(BJ) structures, with a shared spin–orbit shift and, unless the value is vertical, zero-point energy. A member may never have been made. Each ion has the lowest form that any start reached. Other isomers weren't searched for, and may lie lower. Thresholds of attachment aren't checked against measurements."], "members": [{"member": "e⁻ + ZrCpH2 → ZrCpH⁻ + H (X = Cp)", "note": "The methods disagree on the spin of ZrCpH⁻: the doublet is lower in ωB97M-V, by up to 0.03 eV. The relaxed ZrCpH⁻ is taken as the quartet in every method.", "ωB97M-V": 2.59, "PBE0-D3(BJ)": 2.2, "r²SCAN-D4": 2.17, "B2GP-PLYP-D3(BJ)": 2.43, "CCSD(T)": 2.43}, {"member": "e⁻ + ZrH3 → ZrH2⁻ + H (X = H)", "note": "In the reference determinant of B2GP-PLYP-D3(BJ), ZrH2⁻ is a mixture of spins (⟨S²⟩ is 1.32, against 0.75 for a pure doublet), which makes B2GP-PLYP-D3(BJ) less sure.", "ωB97M-V": 2.42, "PBE0-D3(BJ)": 2.33, "r²SCAN-D4": 2.34, "B2GP-PLYP-D3(BJ)": 2.47, "CCSD(T)": 2.29}, {"member": "e⁻ + ZrH2F → ZrHF⁻ + H (X = F)", "note": "In the reference determinant of CCSD(T), ZrHF⁻ is a mixture of spins (⟨S²⟩ is 0.93, against 0.75 for a pure doublet), which makes CCSD(T) and B2GP-PLYP-D3(BJ) less sure.", "ωB97M-V": 2.35, "PBE0-D3(BJ)": 2.26, "r²SCAN-D4": 2.3, "B2GP-PLYP-D3(BJ)": 2.37, "CCSD(T)": 2.22}, {"member": "e⁻ + ZrH2Cl → ZrHCl⁻ + H (X = Cl)", "note": "ZrH2Cl keeps 1 imaginary mode, of up to 67i cm⁻¹, which pushing the atoms that way didn't remove.", "ωB97M-V": 2.02, "PBE0-D3(BJ)": 2.05, "r²SCAN-D4": 2.05, "B2GP-PLYP-D3(BJ)": 2.02, "CCSD(T)": 1.95}], "agreement": {"margin": 0.05, "all methods": {"on_each_member's_sign": {"agree": 4, "disagree": 0}, "on_each_pair's_order": {"agree": 3, "disagree": 2, "too_close_to_tell": 1}}, "PBE0-D3(BJ) against ωB97M-V": {"on_each_member's_sign": {"agree": 4, "disagree": 0}, "on_each_pair's_order": {"agree": 4, "disagree": 2}, "mean_difference": -0.135, "mean_absolute_difference_as_percent_of_the_mean_size": 6.4, "mean_absolute_difference_in_changes_between_members_as_percent_of_their_mean_size": 70.8}, "r²SCAN-D4 against ωB97M-V": {"on_each_member's_sign": {"agree": 4, "disagree": 0}, "on_each_pair's_order": {"agree": 3, "disagree": 2, "too_close_to_tell": 1}, "mean_difference": -0.13, "mean_absolute_difference_as_percent_of_the_mean_size": 6.2, "mean_absolute_difference_in_changes_between_members_as_percent_of_their_mean_size": 77.5}, "B2GP-PLYP-D3(BJ) against ωB97M-V": {"on_each_member's_sign": {"agree": 4, "disagree": 0}, "on_each_pair's_order": {"agree": 5, "disagree": 0, "too_close_to_tell": 1}, "mean_difference": -0.0225, "mean_absolute_difference_as_percent_of_the_mean_size": 2.5, "mean_absolute_difference_in_changes_between_members_as_percent_of_their_mean_size": 36.5}, "CCSD(T) against ωB97M-V": {"on_each_member's_sign": {"agree": 4, "disagree": 0}, "on_each_pair's_order": {"agree": 6, "disagree": 0}, "mean_difference": -0.122, "mean_absolute_difference_as_percent_of_the_mean_size": 5.2, "mean_absolute_difference_in_changes_between_members_as_percent_of_their_mean_size": 15.2}}}]}